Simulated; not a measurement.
{"formula": "Cs3GaTe4", "space_group": "Imm2", "property": "optical response and colour of a metal", "method": {"name": "r²SCAN+rVV10", "program": "dft", "known_error": "In our tests on 21 metals, its reflectance near 633 nm missed the measured one by 4 percentage points in the median, but by 19 to 28 in copper, TiN and AuAl₂, and in an earlier test by 38 in VN."}, "notes": ["The spectrum is that of independent particles, without local fields or spin–orbit coupling. The free electrons' damping isn't calculated, but taken as 0.1 eV. The transitions between bands are smeared by 0.1 eV, and their lifetimes, which would smooth peaks and dips, are left out.", "A reflectance is a flat surface's at normal incidence, and the colour is that of its mirror reflection in daylight. They and ε are means over polarisations. The film is free-standing and has that mean ε, and the sunlight is AM1.5G. The sphere is far smaller than the wavelength, and a value for a range is a mean over photon energy. The dip is the lowest clear local minimum from 390 to 750 nm, and its place is only rough.", "The lowest plasmon is taken as the first energy at which ε₁ rises through zero with an ε₂ under 2, or under 5 if that zero is sharp. The strongest peak of energy loss can lie far higher. Over 8 eV ε₁ often grazes zero, so the plasmon can be many eV wide, and another zero could have counted. Its energy hasn't been tested against measurement."], "caution": "Some of these results are doubtful; see the notes after them.", "structure": {"cell": {"a": 6.172, "b": 15.965, "c": 7.682}, "sites": [["Cs", "2a", 0, 0, 0], ["Cs", "4d", 0, 0.2845, 0.1138], ["Ga", "2b", 0, 0.5, 0.7616], ["Te", "4c", 0.2359, 0, 0.5423], ["Te", "4d", 0, 0.3587, 0.603]], "relaxed_in": "r²SCAN+rVV10", "starting_structure": "a calculated one from the Alexandria database"}, "values": {"unscreened_plasma_energy_of_free_electrons_eV": 2.3, "least_unscreened_plasma_energy_over_polarisations_eV": 0.33, "polarisation_of_plasmon_and_onset": "along a", "lowest_plasmon_eV": 8.95, "interband_onset_eV": null, "reflectance_percent": {"450 nm": 15, "550 nm": 17, "633 nm": 20, "650 nm": 22}, "permittivity_at_633_nm": {"ε1": 3.4, "ε2": 0.84}, "dip_in_reflectance": {"wavelength_nm": 440, "reflectance_percent": 15}, "interband_ε2": {"0.5 eV": 4.9, "0.75 eV": 1.4, "1 eV": 0.8, "1.25 eV": 0.32, "1.5 eV": 1.4, "2 eV": 0.71, "3 eV": 1.2, "5 eV": 5.6}, "colour_CIELAB": {"L*": 49, "a*": -3, "b*": 2, "C*": 4}, "sunlight_absorbed_by_an_opaque_piece_percent": 75, "daylight_through_a_10_nm_film_percent": 86, "width_of_hyperbolic_range_eV": 1.05, "absorption_of_a_small_sphere_in_water_um2_per_um3": {"400 to 700 nm": 9.4, "700 to 1350 nm": 9.4}, "mean_interband_ε2_from_800_to_2500_nm": 1.3}, "ground_state": {"method": "r²SCAN+rVV10", "program": "dft", "energy_above_hull_meV_per_atom": 97, "magnetic_order": "none"}, "notes_on_the_results": {"notes": ["The free electrons' plasma energy is 2.30 eV (3.9 along a, 0.5 along b and 0.3 along c). The plasmon is given for light polarised along a, where the crystal conducts best. That polarisation's ε₁ first rises through zero at 1.46 eV, but with an ε₂ of 3.6 that is too damped to count as a plasmon. With such a loss a zero counts only if its width is under a fifth of its energy, and this one's width is 1.02 eV. The lowest zero that is sharp, or has little loss, is the plasmon at 8.95 eV. By axis, the lowest plasmons are: none under 8 eV (a zero at 1.46 eV is too damped) along a, 5.12 eV (a zero at 0.15 eV is too damped) along b and none under 8 eV (a zero at 6.14 eV is too damped) along c.", "Up to 8 eV, the mean ε₂ of the transitions between bands has local peaks of 5.8 at 0.4 eV, 1.8 at 1.6 eV, 1.5 at 2.5 eV and 6.1 at 4.9 eV. For light polarised along a, the ε₂ of the transitions between bands is already over 1 at 0.3 eV, the lowest energy that is looked at, so no onset is given. A clear window, in which it stays under 1 just above the plasmon, is looked for only where the plasmon lies under 5 eV.", "At 633 nm, by axis, ε is −0.65 + 2.4i along a, 5.4 + 0.03i along b and 5.4 + 0.08i along c. Depending on the polarisation, it reflects 29% along a, 16% along b and 16% along c, a contrast of 13 points.", "Between 0.5 and 5 eV, a small sphere of it in water absorbs with its most prominent peak at 1.29 eV, where its cross-section for each volume is 29 μm² per μm³ and ε is −3.5 + 1.6i for the polarisation that absorbs most. By 5 eV that cross-section has risen further, to 46. The sphere's plasmon needs ε₁ near −3.5 and a small ε₂.", "From 0.3 eV, the lowest energy that is looked at, to 1.35 eV the crystal is hyperbolic: ε₁ is negative for one polarisation and positive for another, and in both larger in size than ε₂. The loss matters least at 1.08 eV, where ε is −9.3 + 2.5i along a, 4.6 + 0.09i along b and 4.4 + 0.34i along c. Its upper end is set by the negative ε₁, and just beyond it ε is −1.7 + 1.9i along a.", "Its free electrons move almost only along one direction. Such a metal often opens a gap by a Peierls distortion, which needs a larger cell or less symmetry than the relaxation allows."]}, "run_times": {"this_property": ["r²SCAN+rVV10 single point with independent-particle optics (8 atoms, 160 k-points, 80-point k-mesh for the optics, 151 bands, k·p interpolation between the k-points): 3.7 min on 4 vCPUs (Intel Xeon)."]}}